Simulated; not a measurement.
{"formula": "SrAgP", "space_group": "P6_3/mmc", "property": "point defect", "of": {"defect": "P vacancy"}, "method": {"name": "DD-RSH-CAM supercell at one k-point, with the atoms held where r²SCAN left them after a search in PBEsol, and corrected for its size", "program": "VASP 6.6.1, with our DFT code for the band gap and the permittivities, our DFT code for the step to the valence-band top, and pydefect 0.10.1 for the correction", "known_error": "Seven anion vacancies' levels were 0.2 eV from measured ones on average. Any check of this hybrid's levels against measurement, here or in the notes, used r²SCAN's step from the supercell's highest filled level to the valence-band top. None was repeated with the hybrid's own step, which is used here. That step is calculated in our DFT code, and is taken to be the same in VASP."}, "notes": ["Charges from +3 to −1 were calculated, in a supercell of 48 atoms whose images lie 11.3 Å apart. There, at one mean-value k-point, away from Γ, VASP relaxed twelve defect structures with PBEsol, and then, with r²SCAN, the best at each charge that the defect held. A relaxation stops, often at its first step in the second functional, once it is predicted to gain under 4 meV more in the first or 8 meV in the second, and that gain is counted. One that runs out of steps may have up to 50 meV left. The size correction (after Kumagai and Oba) uses a static permittivity of 20 to 24 by axis."], "caution": "Some of these results are doubtful; see the notes after them.", "values": {"host_band_gap_eV": 0.85, "stable_charges": [1, 0], "further_charges_may_be_stable": true, "transition_levels": [{"charges": "+1/0", "above_valence_band_eV": null, "below_conduction_band_eV": null}]}, "structure": {"cell": {"a": 4.407, "c": 8.321}, "sites": [["Sr", "2a", 0, 0, 0], ["Ag", "2c", "1/3", "2/3", 0.25], ["P", "2d", "1/3", "2/3", 0.75]], "relaxed_in": "r²SCAN", "starting_structure": "a measured one from the Crystallography Open Database"}, "ground_state": {"method": "r²SCAN", "program": "our DFT code", "energy_above_hull_meV_per_atom": 0, "magnetic_order": "none"}, "notes_on_the_results": {"notes": ["VASP then ran DD-RSH-CAM on three of the defect's structures and on the perfect cell, with the atoms held. Those are the states that were stable in r²SCAN or might become so, and the hybrid hasn't tested any other charge. The valence-band top is the perfect cell's highest level, moved by DD-RSH-CAM's own step from its k-point to the true top, and the gap of 0.8 eV is DD-RSH-CAM's by our DFT code. The step from the perfect cell's highest filled level to the valence-band top is 0.59 eV, by two DD-RSH-CAM runs in our DFT code on r²SCAN's structures: the perfect supercell at its one k-point, and the crystal's own cell on a k-mesh. Having only one k-point shifts that level, usually downwards through the exact exchange, and counting the step from it cancels that error. DD-RSH-CAM's share of exact exchange falls from 100% at short range to 9% at long range, which is the inverse of the crystal's electronic permittivity, and is half way between at 0.4 Å.", "A carrier is widely spread in the hybrid. In so small a cell its exchange with itself and the size correction then make its level too deep, so that isn't settled.", "A charge of −1 isn't counted, since its last carriers are probably the band's own, which only so small a cell holds near the defect.", "As the Fermi level rises through the gap, the defect's charge seems to go from +1 to 0, then −1.", "At a charge of +1, its 3 nearest Ag (at first 2.54 Å away) move by under 0.05 Å on average. At a charge of 0, with one unpaired electron and 38% of the atoms' spin on two Ag, its 3 nearest Ag (at first 2.54 Å away) move about 0.05 Å inwards. At a charge of −1, its 3 nearest Ag (at first 2.54 Å away) move about 0.1 Å inwards.", "At a charge of 0 and −1 a carrier has a wide orbital, which in so small a cell gains up to 0.16 eV too much by exchange with itself, so it may be bound that much less.", "Separate calculations, on this crystal or similar ones, suggest that, at a charge of 0, the vacancy may have a lower structure than this search found, in which an atom of another element has left its own site for the empty one. So the values that this is estimated to change most aren't given, and others may be off by some tenths of an eV. The other values and notes are for the structures that were found, which may persist behind a barrier that wasn't calculated.", "The remaining notes are on the crystal's structure and ground state.", "At its size, the gap in r²SCAN is typically 20 to 40% too narrow, by our tests, and can be under half the real one."]}, "run_times": {"this_property": ["Our DFT code, r²SCAN DFPT permittivity and Born charges with their ground state (6 atoms, 405 k-points, further k-points of its own for the field's response): 79 s on 4 vCPUs (Intel Xeon Platinum 8488C).", "Our DFT code, RPA@r²SCAN dielectric matrix at one q-point with its ground state (6 atoms, 4 k-points, 1,256 empty bands, 150 eV screening cutoff): 8 s on 16 vCPUs (AMD EPYC).", "Our DFT code, DD-RSH-CAM single point (6 atoms, 144 k-points): 25 s on 16 vCPUs (AMD EPYC).", "Our DFT code, DD-RSH-CAM's screened stand-in single point with band energies (6 atoms, 144 k-points, bands at 1 k-point): 34 s on 16 vCPUs (AMD EPYC).", "Our DFT code, r²SCAN single point (6 atoms, 75 k-points): 5 s on 4 vCPUs (AMD EPYC).", "Our DFT code, HSE06 single point with band energies (6 atoms, 144 k-points, bands at 1 k-point): 20 s on 16 vCPUs (AMD EPYC).", "Our DFT code, r²SCAN single point with band energies (6 atoms, 196 k-points, bands at 4 k-points): 8 s on 4 vCPUs (AMD EPYC).", "Our DFT code, r²SCAN DFPT Γ-point phonons, permittivity and Born charges with their ground state (6 atoms, 405 k-points, further k-points of its own for the field's response): 49 s on 16 vCPUs (AMD EPYC).", "pydefect, finite-size charge corrections, 16 runs: 2 to 3 s each on 4 vCPUs, summing to 34 s.", "Our DFT code, DD-RSH-CAM single point of the perfect supercell for the step to the valence-band top (48 atoms, 1 k-point): 51 s on 16 vCPUs (Intel Xeon).", "Our DFT code, DD-RSH-CAM single point with band edges for the step to the valence-band top (6 atoms, 147 k-points): 28 s on 16 vCPUs (Intel Xeon).", "Its runs, timed or not, include those on the perfect crystal, and the semilocal search for the defect's structures."]}}